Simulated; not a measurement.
{"subject": "A step of wet etching: the Si–N bond of Si(NHSiH₃)(NH₂)₂–NH₂, attacked in water by HF with H₃O⁺, with 3 further water molecules", "context": "The cluster is a free molecule that stands for one site of silicon nitride, with no lattice to hold it. The etchant is met in acidified HF. Clusters and etchants are crossed systematically, so this needn't be a workable etch, and one step's rate isn't a film's etch rate.", "cluster_smiles": "N[Si:1](N)(N[SiH3])[NH2:2]", "etchant_smiles": "[FH:3].[OH3+]", "numbered_atoms": "1 is the centre, 2 leaves it, and 3 or an atom like it attacks. Protons on N, O, S and halogens are free to move, so the names are of the starting forms.", "total_charge": 1, "method": {"search": "A learned potential (OrbMol-v2), with a correction for the solvent that we fitted to DFT, searched at random for the complexes, intermediates and saddles, with protons passing directly or by way of the other molecules. It kept only paths on which the named etchant breaks the named bond, though a water may bind the centre too, and which leave the cluster's other bonds whole. So an attack by another of the molecules, on another bond or on a capping group may be faster. Most of that search ran on a quicker network that we taught to copy the potential, which then refined the lowest. All structures are closed shells, so no path by way of radicals, or of the solid's own electrons and holes, was searched.", "structures_and_vibrations": "B3LYP-D4 in PySCF, in a C-PCM continuum of water with SMD's radii (but at least 2 Å for metals), then converged the lowest candidates, followed each saddle downhill to both its ends by relaxations in short steps, and gave the vibrations, by differences of its forces. Its basis is def2-SVP on H to F, and def2-TZVP on heavier atoms without the main groups' f functions, with diffuse functions on N, chalcogens and halogens. Every structure, vibration and energy here is from DFT or beyond. ", "energies": "Final energies are single points by PySCF, in the def2-TZVPD basis with density fitting, in SMD's continuum of water at 25 °C, with SMD18's radii for Br and I and at least 2 Å for each metal. Elements past Kr have def2's scalar-relativistic core potentials, and there is no other relativity, no spin–orbit coupling and no counterpoise correction. The second continuum is C-PCM, with 1.2 times the van der Waals radii (1.32 Å for H, and at least 2.4 Å for metals) and no surface tensions. The values in a vacuum are on the same structures. There most ions with two or more negative charges don't bind their last electrons, which only the basis holds in. CCSD(T) is a composite estimate of its basis limit in a vacuum, with ωB97M-V's solvation energy added: Hartree–Fock in quadruple zeta, MP2's correlation extrapolated from triple and quadruple zeta (both by PySCF), and Psi4's DLPNO-CCSD(T) less its local MP2 in triple zeta, with its normal cut-offs, but for a tight one on pairs and looser ones on triples. The bases are jun-cc-pV(n+d)Z for H, B to F and Al to Cl, cc-pwCVnZ for the d block, and aug-cc-pwCVnZ less its highest diffuse shell for the heavier p block, with core potentials from Cu on. The d block's outer cores and the heavier p block's d shells are correlated, and other cores are frozen. On 14 small reactions of ours, the local approximation was 0.014 eV (0.6% of their mean size) from canonical CCSD(T) on average, and at most 0.04 eV (3%), and bound every complex a little too weakly.", "charges_and_bond_orders": "Charges, Wiberg's bond orders (both in intrinsic atomic orbitals) and frontier levels are ωB97M-V's in SMD. Atoms are numbered by their lines in that point's own structure, and angles are in degrees.", "free_energies": "A free energy adds to each method's energy the zero-point and thermal terms of a rigid rotor and harmonic oscillator, with Grimme's free-rotor entropy for soft modes, at 1 mol/L. Each state is the lowest arrangement that was found for it, with no symmetry number or entropy of conformers, so values are for one bond. Changes of conformer and of hydrogen bonds, the moves of protons away from an intermediate's centre or within the reactants' and products' complexes, and a metal's uptake of water are all taken to be fast.", "barriers_and_rates": "The barrier is the largest rise in free energy along the path, from the separate reactants, their complex, or any intermediate that is reached before that rise's top. B3LYP-D4, with estimated thermal terms, judges which minima off the path are so reached. But where such a minimum seemed deep enough to raise the barrier, and its way in lay within about 30 kJ/mol of that top, ωB97M-V at 25 °C settles it for all methods. Every method's barrier is along the path that is lowest by ωB97M-V, which needn't be its own lowest. Rates are Eyring's, with no tunnelling or recrossing. The continuum is that of pure water at 25 °C at every temperature, which is a rough stand-in for a hot or concentrated bath, and its own entropy is counted in the energy. Bringing molecules together costs a gas's entropy here, so a barrier from the separate reactants probably grows too fast with temperature, by roughly 15 kJ/mol in 100 K, and these rates give no reliable activation energy."}, "known_errors": "These calculations missed their check against measurements, in every method. On 31 measured rates of molecules in water, ωB97M-V's barriers are 13 kJ/mol (17%) off on average, which is over a hundredfold in rate. It orders 49 of 53 clearly different pairs of molecules' rates rightly, but its differences are about as far off as the measured ones are large. Against 19 etch rates of Si, Ge and their compounds, each taken as one site's barrier, it's 27 kJ/mol (30%) off, and orders only 16 of 21 clear pairs rightly, so it doesn't predict selectivities. Its 22 activation energies are 30 kJ/mol (51%) too low on average. No molecule tested an oxidation, fluoride's attack on Si, or any bond of Si or Ge but Si–O, and nothing tested HfO₂, ZrO₂, a low-k film or any III–V compound but AlN. For Si–N bonds, ωB97M-V's barriers are 38 kJ/mol (40%) too low on average against six etch rates of silicon nitride, and they wrongly make it faster than silica in dilute HF. In our own tests, three new searches in place of the one, with an earlier and less thorough way of following them up, moved 102 barriers by 4 kJ/mol (6%) on average, 13 of them by over 10, and by at most 26. Converging and vibrating the structures again in a triple-zeta basis on every atom moved 21 smaller cases' barriers by 1.2 kJ/mol (1.4%) on average, and by at most 4. The forces leave out the grid's response. Adding it, on a finer grid, moved 34 structures' free energies by 0.3 kJ/mol on average (0.4% of a typical barrier), and by at most 3.", "separate_reactants": {"about": "The zero of every level is the cluster alone at 1 mol/L, and the etchant together with its waters at 1 mol/L, each in the continuum. That leaves out the coming together of HF and H₃O⁺ from a dilute bath, whose free energy is +21 kJ/mol by ωB97M-V at 1 mol/L, from three waters round each.", "cluster": {"centre": "Si2", "centre's_charge": 1.74, "centre's_neighbours": [{"atoms": "Si2–N4", "group": "NH₂, which leaves", "length_ang": 1.72, "bond_order": 0.81, "charge": -1.05, "hydrogen_bonds_accepted": 0}, {"atoms": "Si2–N1", "group": "NH₂", "length_ang": 1.723, "bond_order": 0.79, "charge": -1.05, "hydrogen_bonds_accepted": 0, "angle_from_the_leaving_atom": 123}, {"atoms": "Si2–N3", "group": "NH₂", "length_ang": 1.719, "bond_order": 0.81, "charge": -1.06, "hydrogen_bonds_accepted": 0, "angle_from_the_leaving_atom": 104}, {"atoms": "Si2–N5", "group": "NH(Si)", "length_ang": 1.733, "bond_order": 0.74, "charge": -1.2, "hydrogen_bonds_accepted": 0, "angle_from_the_leaving_atom": 104}], "highest_filled_eV": -9.282, "lowest_empty_eV": 0.824}, "etchant_with_its_waters": {"molecules": "HF + H₃O⁺ + 3 H₂O", "highest_filled_eV": -12.274, "imaginary_modes_counted_as_real_per_cm": ["30i"]}}, "mechanism": "associative: the centre takes a new group, and the bond breaks afterwards", "lowest_path_found": [{"point": "the reactants' complex", "molecules": "Si₂H₁₂N₄²⁺ + F⁻ + 4 H₂O", "free_energy_at_25_C_kJ_per_mol": {"ωB97M-V": -35.1, "PBE0-D3(BJ)": -43.1, "r²SCAN-D4": -39.0, "LC-ωPBE-D3(BJ)": -41.7, "ωB97M-V in C-PCM": -41.4}, "energy_without_thermal_terms_by_ωB97M-V_kJ_per_mol": -102.6, "centre": "Si2", "centre's_charge": 1.8, "centre's_neighbours": [{"atoms": "Si2–N6", "group": "NH₃, which leaves", "length_ang": 1.802, "bond_order": 0.61, "charge": -0.83, "hydrogen_bonds_accepted": 0}, {"atoms": "Si2–N1", "group": "NH₃", "length_ang": 1.823, "bond_order": 0.59, "charge": -0.81, "hydrogen_bonds_accepted": 0, "angle_from_the_leaving_atom": 100}, {"atoms": "Si2–N3", "group": "NH₂", "length_ang": 1.672, "bond_order": 0.94, "charge": -1.03, "hydrogen_bonds_accepted": 0, "angle_from_the_leaving_atom": 116}, {"atoms": "Si2–N4", "group": "NH(Si)", "length_ang": 1.673, "bond_order": 0.91, "charge": -1.19, "hydrogen_bonds_accepted": 0, "angle_from_the_leaving_atom": 107}], "imaginary_modes_counted_as_real_per_cm": ["2i"]}, {"point": "saddle 1", "what": "Between the two ends of its descents, Si2–O8 forms.", "unstable_mode_per_cm": "64i", "that_mode_mostly_changes": ["Si2–O8"], "free_energy_at_25_C_kJ_per_mol": {"ωB97M-V": -27.5, "PBE0-D3(BJ)": -24.0, "r²SCAN-D4": -23.5, "LC-ωPBE-D3(BJ)": -30.1, "ωB97M-V in C-PCM": -32.6}, "energy_without_thermal_terms_by_ωB97M-V_kJ_per_mol": -98.6, "centre": "Si2", "centre's_charge": 1.77, "centre's_neighbours": [{"atoms": "Si2–N6", "group": "NH₂, which leaves", "length_ang": 1.675, "bond_order": 0.93, "charge": -1.02, "hydrogen_bonds_accepted": 0}, {"atoms": "Si2–N1", "group": "NH₃", "length_ang": 1.841, "bond_order": 0.58, "charge": -0.79, "hydrogen_bonds_accepted": 0, "angle_from_the_leaving_atom": 99}, {"atoms": "Si2–N3", "group": "NH₃", "length_ang": 1.812, "bond_order": 0.6, "charge": -0.81, "hydrogen_bonds_accepted": 0, "angle_from_the_leaving_atom": 120}, {"atoms": "Si2–N4", "group": "NH(Si)", "length_ang": 1.688, "bond_order": 0.86, "charge": -1.18, "hydrogen_bonds_accepted": 0, "angle_from_the_leaving_atom": 122}, {"atoms": "Si2–O8", "group": "OH₂", "length_ang": 2.666, "bond_order": 0.1, "charge": -0.78, "hydrogen_bonds_accepted": 0, "angle_from_the_leaving_atom": 80}]}, {"point": "intermediate 1", "what": "an adduct", "molecules": "Si₂H₁₄N₄O²⁺ + F⁻ + 3 H₂O", "free_energy_at_25_C_kJ_per_mol": {"ωB97M-V": -54.9, "PBE0-D3(BJ)": -53.4, "r²SCAN-D4": -57.1, "LC-ωPBE-D3(BJ)": -61.1, "ωB97M-V in C-PCM": -55.8}, "energy_without_thermal_terms_by_ωB97M-V_kJ_per_mol": -138.3, "note": "It's the same molecule as intermediate 5, but for its conformer and any protons away from the centre, with a like group named as the one that leaves. So no saddle need be crossed between them.", "centre": "Si2", "centre's_charge": 1.73, "centre's_neighbours": [{"atoms": "Si2–N6", "group": "NH₂, which leaves", "length_ang": 1.698, "bond_order": 0.89, "charge": -1.02, "hydrogen_bonds_accepted": 0}, {"atoms": "Si2–N1", "group": "NH₃", "length_ang": 1.943, "bond_order": 0.48, "charge": -0.77, "hydrogen_bonds_accepted": 0, "angle_from_the_leaving_atom": 90}, {"atoms": "Si2–N3", "group": "NH₃", "length_ang": 1.864, "bond_order": 0.54, "charge": -0.8, "hydrogen_bonds_accepted": 0, "angle_from_the_leaving_atom": 120}, {"atoms": "Si2–N4", "group": "NH(Si)", "length_ang": 1.714, "bond_order": 0.8, "charge": -1.18, "hydrogen_bonds_accepted": 0, "angle_from_the_leaving_atom": 129}, {"atoms": "Si2–O8", "group": "OH₂", "length_ang": 1.876, "bond_order": 0.43, "charge": -0.72, "hydrogen_bonds_accepted": 0, "angle_from_the_leaving_atom": 90}]}, {"point": "saddle 2", "what": "Between the two ends of its descents, H25 moves from O10 to F7 and H29 moves from O8 to O10.", "unstable_mode_per_cm": "699i", "that_mode_mostly_changes": ["O8–H29", "O10–H29"], "free_energy_at_25_C_kJ_per_mol": {"ωB97M-V": -57.8, "PBE0-D3(BJ)": -58.4, "r²SCAN-D4": -64.6, "LC-ωPBE-D3(BJ)": -65.0, "ωB97M-V in C-PCM": -59.3}, "energy_without_thermal_terms_by_ωB97M-V_kJ_per_mol": -133.2, "note": "By ωB97M-V, with the thermal terms, it lies under a neighbouring minimum, and so is no barrier from that side.", "centre": "Si2", "centre's_charge": 1.73, "centre's_neighbours": [{"atoms": "Si2–N6", "group": "NH₂, which leaves", "length_ang": 1.702, "bond_order": 0.87, "charge": -1.02, "hydrogen_bonds_accepted": 0}, {"atoms": "Si2–N1", "group": "NH₃", "length_ang": 1.97, "bond_order": 0.46, "charge": -0.77, "hydrogen_bonds_accepted": 0, "angle_from_the_leaving_atom": 88}, {"atoms": "Si2–N3", "group": "NH₃", "length_ang": 1.887, "bond_order": 0.52, "charge": -0.79, "hydrogen_bonds_accepted": 0, "angle_from_the_leaving_atom": 121}, {"atoms": "Si2–N4", "group": "NH(Si)", "length_ang": 1.719, "bond_order": 0.79, "charge": -1.18, "hydrogen_bonds_accepted": 0, "angle_from_the_leaving_atom": 128}, {"atoms": "Si2–O8", "group": "OH", "length_ang": 1.807, "bond_order": 0.5, "charge": -0.79, "hydrogen_bonds_accepted": 1, "angle_from_the_leaving_atom": 90}], "other_changing_bonds": [{"atoms": "F7–H25", "length_ang": 1.403, "bond_order": 0.22}, {"atoms": "O8–H29", "length_ang": 1.226, "bond_order": 0.41}, {"atoms": "O10–H25", "length_ang": 1.049, "bond_order": 0.62}, {"atoms": "O10–H29", "length_ang": 1.199, "bond_order": 0.43}]}, {"point": "intermediate 2", "what": "an adduct", "molecules": "Si₂H₁₃N₄O⁺ + HF + 3 H₂O", "free_energy_at_25_C_kJ_per_mol": {"ωB97M-V": -83.7, "PBE0-D3(BJ)": -82.5, "r²SCAN-D4": -82.7, "LC-ωPBE-D3(BJ)": -88.2, "ωB97M-V in C-PCM": -86.2}, "energy_without_thermal_terms_by_ωB97M-V_kJ_per_mol": -161.9, "note": "It's the same molecule as intermediate 6, but for its conformer and any protons away from the centre, with a like group named as the one that leaves. So no saddle need be crossed between them.", "centre": "Si2", "centre's_charge": 1.74, "centre's_neighbours": [{"atoms": "Si2–N6", "group": "NH₂, which leaves", "length_ang": 1.708, "bond_order": 0.85, "charge": -1.03, "hydrogen_bonds_accepted": 0}, {"atoms": "Si2–N1", "group": "NH₃", "length_ang": 1.996, "bond_order": 0.43, "charge": -0.76, "hydrogen_bonds_accepted": 0, "angle_from_the_leaving_atom": 89}, {"atoms": "Si2–N3", "group": "NH₃", "length_ang": 1.951, "bond_order": 0.46, "charge": -0.76, "hydrogen_bonds_accepted": 0, "angle_from_the_leaving_atom": 90}, {"atoms": "Si2–N4", "group": "NH(Si)", "length_ang": 1.761, "bond_order": 0.69, "charge": -1.18, "hydrogen_bonds_accepted": 1, "angle_from_the_leaving_atom": 121}, {"atoms": "Si2–O8", "group": "OH", "length_ang": 1.672, "bond_order": 0.71, "charge": -0.91, "hydrogen_bonds_accepted": 0, "angle_from_the_leaving_atom": 124}]}, {"point": "saddle 3", "what": "Between the two ends of its descents, H26 moves from O9 to N6 and H27 moves from F7 to O9.", "unstable_mode_per_cm": "401i", "that_mode_mostly_changes": ["N6–H26", "O9–H26"], "free_energy_at_25_C_kJ_per_mol": {"ωB97M-V": -67.0, "PBE0-D3(BJ)": -74.2, "r²SCAN-D4": -78.2, "LC-ωPBE-D3(BJ)": -77.6, "ωB97M-V in C-PCM": -62.8}, "energy_without_thermal_terms_by_ωB97M-V_kJ_per_mol": -143.4, "centre": "Si2", "centre's_charge": 1.76, "centre's_neighbours": [{"atoms": "Si2–N6", "group": "NH₂, which leaves", "length_ang": 1.783, "bond_order": 0.68, "charge": -0.94, "hydrogen_bonds_accepted": 1}, {"atoms": "Si2–N1", "group": "NH₃", "length_ang": 1.999, "bond_order": 0.42, "charge": -0.76, "hydrogen_bonds_accepted": 0, "angle_from_the_leaving_atom": 87}, {"atoms": "Si2–N3", "group": "NH₃", "length_ang": 1.958, "bond_order": 0.46, "charge": -0.77, "hydrogen_bonds_accepted": 0, "angle_from_the_leaving_atom": 90}, {"atoms": "Si2–N4", "group": "NH(Si)", "length_ang": 1.732, "bond_order": 0.8, "charge": -1.16, "hydrogen_bonds_accepted": 1, "angle_from_the_leaving_atom": 122}, {"atoms": "Si2–O8", "group": "OH", "length_ang": 1.649, "bond_order": 0.75, "charge": -0.94, "hydrogen_bonds_accepted": 0, "angle_from_the_leaving_atom": 117}], "other_changing_bonds": [{"atoms": "N6–H26", "length_ang": 1.432, "bond_order": 0.32}, {"atoms": "F7–H27", "length_ang": 1.34, "bond_order": 0.26}, {"atoms": "O9–H26", "length_ang": 1.122, "bond_order": 0.52}, {"atoms": "O9–H27", "length_ang": 1.071, "bond_order": 0.58}]}, {"point": "intermediate 3", "what": "an adduct", "molecules": "Si₂H₁₄N₄O²⁺ + F⁻ + 3 H₂O", "free_energy_at_25_C_kJ_per_mol": {"ωB97M-V": -100.7, "PBE0-D3(BJ)": -102.1, "r²SCAN-D4": -105.5, "LC-ωPBE-D3(BJ)": -106.9, "ωB97M-V in C-PCM": -102.6}, "energy_without_thermal_terms_by_ωB97M-V_kJ_per_mol": -194.5, "centre": "Si2", "centre's_charge": 1.76, "centre's_neighbours": [{"atoms": "Si2–N6", "group": "NH₃, which leaves", "length_ang": 1.862, "bond_order": 0.55, "charge": -0.81, "hydrogen_bonds_accepted": 0}, {"atoms": "Si2–N1", "group": "NH₃", "length_ang": 1.944, "bond_order": 0.47, "charge": -0.77, "hydrogen_bonds_accepted": 0, "angle_from_the_leaving_atom": 87}, {"atoms": "Si2–N3", "group": "NH₃", "length_ang": 1.96, "bond_order": 0.47, "charge": -0.77, "hydrogen_bonds_accepted": 0, "angle_from_the_leaving_atom": 87}, {"atoms": "Si2–N4", "group": "NH(Si)", "length_ang": 1.711, "bond_order": 0.83, "charge": -1.18, "hydrogen_bonds_accepted": 0, "angle_from_the_leaving_atom": 116}, {"atoms": "Si2–O8", "group": "OH", "length_ang": 1.639, "bond_order": 0.79, "charge": -0.92, "hydrogen_bonds_accepted": 0, "angle_from_the_leaving_atom": 117}]}, {"point": "saddle 4", "what": "Between the two ends of its descents, Si2–F7 forms.", "unstable_mode_per_cm": "121i", "that_mode_mostly_changes": ["Si2–F7"], "free_energy_at_25_C_kJ_per_mol": {"ωB97M-V": -74.1, "PBE0-D3(BJ)": -68.8, "r²SCAN-D4": -74.8, "LC-ωPBE-D3(BJ)": -77.6, "ωB97M-V in C-PCM": -72.6}, "energy_without_thermal_terms_by_ωB97M-V_kJ_per_mol": -165.7, "centre": "Si2", "centre's_charge": 1.77, "centre's_neighbours": [{"atoms": "Si2–N6", "group": "NH₃, which leaves", "length_ang": 1.948, "bond_order": 0.48, "charge": -0.77, "hydrogen_bonds_accepted": 0}, {"atoms": "Si2–N1", "group": "NH₃", "length_ang": 1.937, "bond_order": 0.48, "charge": -0.76, "hydrogen_bonds_accepted": 0, "angle_from_the_leaving_atom": 168}, {"atoms": "Si2–N3", "group": "NH₃", "length_ang": 1.891, "bond_order": 0.53, "charge": -0.77, "hydrogen_bonds_accepted": 0, "angle_from_the_leaving_atom": 85}, {"atoms": "Si2–N4", "group": "NH(Si)", "length_ang": 1.719, "bond_order": 0.8, "charge": -1.19, "hydrogen_bonds_accepted": 0, "angle_from_the_leaving_atom": 97}, {"atoms": "Si2–F7", "group": "F", "length_ang": 2.559, "bond_order": 0.11, "charge": -0.69, "hydrogen_bonds_accepted": 2, "angle_from_the_leaving_atom": 90}, {"atoms": "Si2–O11", "group": "OH", "length_ang": 1.671, "bond_order": 0.71, "charge": -0.92, "hydrogen_bonds_accepted": 0, "angle_from_the_leaving_atom": 89}]}, {"point": "intermediate 4", "what": "an adduct", "molecules": "Si₂H₁₄N₄OF⁺ + 3 H₂O", "free_energy_at_25_C_kJ_per_mol": {"ωB97M-V": -161.4, "PBE0-D3(BJ)": -153.3, "r²SCAN-D4": -158.3, "LC-ωPBE-D3(BJ)": -162.9, "ωB97M-V in C-PCM": -171.3}, "energy_without_thermal_terms_by_ωB97M-V_kJ_per_mol": -249.1, "centre": "Si2", "centre's_charge": 1.78, "centre's_neighbours": [{"atoms": "Si2–N6", "group": "NH₃, which leaves", "length_ang": 1.958, "bond_order": 0.45, "charge": -0.76, "hydrogen_bonds_accepted": 0}, {"atoms": "Si2–N1", "group": "NH₃", "length_ang": 1.965, "bond_order": 0.46, "charge": -0.76, "hydrogen_bonds_accepted": 0, "angle_from_the_leaving_atom": 89}, {"atoms": "Si2–N3", "group": "NH₃", "length_ang": 1.978, "bond_order": 0.44, "charge": -0.75, "hydrogen_bonds_accepted": 0, "angle_from_the_leaving_atom": 174}, {"atoms": "Si2–N4", "group": "NH(Si)", "length_ang": 1.778, "bond_order": 0.67, "charge": -1.19, "hydrogen_bonds_accepted": 0, "angle_from_the_leaving_atom": 93}, {"atoms": "Si2–F7", "group": "F", "length_ang": 1.712, "bond_order": 0.48, "charge": -0.64, "hydrogen_bonds_accepted": 0, "angle_from_the_leaving_atom": 88}, {"atoms": "Si2–O8", "group": "OH", "length_ang": 1.731, "bond_order": 0.6, "charge": -0.9, "hydrogen_bonds_accepted": 1, "angle_from_the_leaving_atom": 92}]}, {"point": "saddle 5", "what": "Between the two ends of its descents, Si2–N6 breaks.", "unstable_mode_per_cm": "113i", "that_mode_mostly_changes": ["Si2–N6"], "free_energy_at_25_C_kJ_per_mol": {"ωB97M-V": -130.3, "PBE0-D3(BJ)": -117.7, "r²SCAN-D4": -124.9, "LC-ωPBE-D3(BJ)": -125.0, "ωB97M-V in C-PCM": -139.5}, "energy_without_thermal_terms_by_ωB97M-V_kJ_per_mol": -206.5, "centre": "Si2", "centre's_charge": 1.85, "centre's_neighbours": [{"atoms": "Si2–N6", "group": "NH₃, which leaves", "length_ang": 3.059, "bond_order": 0.07, "charge": -0.86, "hydrogen_bonds_accepted": 0}, {"atoms": "Si2–N1", "group": "NH₃", "length_ang": 1.919, "bond_order": 0.49, "charge": -0.76, "hydrogen_bonds_accepted": 0, "angle_from_the_leaving_atom": 86}, {"atoms": "Si2–N3", "group": "NH₃", "length_ang": 1.921, "bond_order": 0.48, "charge": -0.76, "hydrogen_bonds_accepted": 0, "angle_from_the_leaving_atom": 71}, {"atoms": "Si2–N4", "group": "NH(Si)", "length_ang": 1.72, "bond_order": 0.75, "charge": -1.21, "hydrogen_bonds_accepted": 0, "angle_from_the_leaving_atom": 173}, {"atoms": "Si2–F7", "group": "F", "length_ang": 1.664, "bond_order": 0.56, "charge": -0.61, "hydrogen_bonds_accepted": 0, "angle_from_the_leaving_atom": 74}, {"atoms": "Si2–O8", "group": "OH", "length_ang": 1.68, "bond_order": 0.69, "charge": -0.89, "hydrogen_bonds_accepted": 1, "angle_from_the_leaving_atom": 77}]}, {"point": "the products' complex", "molecules": "Si₂H₁₀N₃OF + NH₄⁺ + 3 H₂O", "free_energy_at_25_C_kJ_per_mol": {"ωB97M-V": -158.7, "PBE0-D3(BJ)": -152.8, "r²SCAN-D4": -156.9, "LC-ωPBE-D3(BJ)": -158.4, "ωB97M-V in C-PCM": -166.5}, "energy_without_thermal_terms_by_ωB97M-V_kJ_per_mol": -239.0, "centre": "Si2", "centre's_charge": 1.81, "centre's_neighbours": [{"atoms": "Si2–N6", "group": "NH₄, which leaves", "length_ang": 3.626, "bond_order": 0, "charge": -0.61, "hydrogen_bonds_accepted": 0}, {"atoms": "Si2–N1", "group": "NH₂", "length_ang": 1.75, "bond_order": 0.73, "charge": -1.01, "hydrogen_bonds_accepted": 1}, {"atoms": "Si2–N3", "group": "NH₃", "length_ang": 1.965, "bond_order": 0.44, "charge": -0.78, "hydrogen_bonds_accepted": 0}, {"atoms": "Si2–N4", "group": "NH(Si)", "length_ang": 1.734, "bond_order": 0.76, "charge": -1.19, "hydrogen_bonds_accepted": 0}, {"atoms": "Si2–F7", "group": "F", "length_ang": 1.727, "bond_order": 0.47, "charge": -0.64, "hydrogen_bonds_accepted": 0}, {"atoms": "Si2–O8", "group": "OH", "length_ang": 1.693, "bond_order": 0.67, "charge": -0.88, "hydrogen_bonds_accepted": 1}]}], "barrier": {"at_25_C_kJ_per_mol": {"ωB97M-V": 31.0, "PBE0-D3(BJ)": 35.6, "r²SCAN-D4": 33.4, "LC-ωPBE-D3(BJ)": 37.8, "ωB97M-V in C-PCM": 31.8}, "range_over_the_methods_kJ_per_mol": 6.8, "that_range_as_percent_of_ωB97M-V's_barrier": 22, "by_ωB97M-V_it_runs": "from intermediate 4 to saddle 5", "its_parts_by_ωB97M-V_kJ_per_mol": {"energy_in_a_vacuum": 4.7, "the_continuum": 38.0, "zero_point_energy": -9.1, "thermal_enthalpy": 2.8, "minus_T_times_entropy": -5.3}, "the_same_rise_by_the_structures'_B3LYP-D4_kJ_per_mol": 30.2}, "rates": [{"celsius": 25, "barrier_by_ωB97M-V_kJ_per_mol": 31.0, "log10_of_the_rate_per_second_with_1_mol_per_L_of_etchant_with_its_parts_together": {"ωB97M-V": 7.4, "PBE0-D3(BJ)": 6.6, "r²SCAN-D4": 6.9, "LC-ωPBE-D3(BJ)": 6.2, "ωB97M-V in C-PCM": 7.2}}, {"celsius": 80, "barrier_by_ωB97M-V_kJ_per_mol": 30.4, "log10_of_the_rate_per_second_with_1_mol_per_L_of_etchant_with_its_parts_together": {"ωB97M-V": 8.4, "PBE0-D3(BJ)": 7.7, "r²SCAN-D4": 8.0, "LC-ωPBE-D3(BJ)": 7.4, "ωB97M-V in C-PCM": 8.3}}], "another_path": {"mechanism": "associative: the centre takes a new group, and the bond breaks afterwards", "points": ["the reactants' complex", {"point": "saddle 6", "what": "Between the two ends of its descents, Si2–O8 forms.", "unstable_mode_per_cm": "44i", "that_mode_mostly_changes": ["Si2–O8"], "free_energy_at_25_C_kJ_per_mol": {"ωB97M-V": -27.1, "PBE0-D3(BJ)": -24.5, "r²SCAN-D4": -25.3, "LC-ωPBE-D3(BJ)": -30.6, "ωB97M-V in C-PCM": -25.9}, "energy_without_thermal_terms_by_ωB97M-V_kJ_per_mol": -97.0, "centre": "Si2", "centre's_charge": 1.79, "centre's_neighbours": [{"atoms": "Si2–N6", "group": "NH₃, which leaves", "length_ang": 1.818, "bond_order": 0.6, "charge": -0.81, "hydrogen_bonds_accepted": 0}, {"atoms": "Si2–N1", "group": "NH₃", "length_ang": 1.836, "bond_order": 0.58, "charge": -0.79, "hydrogen_bonds_accepted": 0, "angle_from_the_leaving_atom": 97}, {"atoms": "Si2–N3", "group": "NH₂", "length_ang": 1.671, "bond_order": 0.94, "charge": -1.02, "hydrogen_bonds_accepted": 0, "angle_from_the_leaving_atom": 118}, {"atoms": "Si2–N4", "group": "NH(Si)", "length_ang": 1.681, "bond_order": 0.89, "charge": -1.18, "hydrogen_bonds_accepted": 0, "angle_from_the_leaving_atom": 109}, {"atoms": "Si2–O8", "group": "OH₂", "length_ang": 2.834, "bond_order": 0.07, "charge": -0.8, "hydrogen_bonds_accepted": 0, "angle_from_the_leaving_atom": 70}]}, {"point": "intermediate 5", "what": "an adduct", "molecules": "Si₂H₁₄N₄O²⁺ + F⁻ + 3 H₂O", "free_energy_at_25_C_kJ_per_mol": {"ωB97M-V": -54.7, "PBE0-D3(BJ)": -53.6, "r²SCAN-D4": -57.1, "LC-ωPBE-D3(BJ)": -61.1, "ωB97M-V in C-PCM": -55.0}, "energy_without_thermal_terms_by_ωB97M-V_kJ_per_mol": -139.4, "note": "It's the same molecule as intermediate 1, but for its conformer and any protons away from the centre, with a like group named as the one that leaves. So no saddle need be crossed between them.", "centre": "Si2", "centre's_charge": 1.73, "centre's_neighbours": [{"atoms": "Si2–N6", "group": "NH₃, which leaves", "length_ang": 1.864, "bond_order": 0.54, "charge": -0.8, "hydrogen_bonds_accepted": 0}, {"atoms": "Si2–N1", "group": "NH₃", "length_ang": 1.944, "bond_order": 0.48, "charge": -0.77, "hydrogen_bonds_accepted": 0, "angle_from_the_leaving_atom": 88}, {"atoms": "Si2–N3", "group": "NH₂", "length_ang": 1.698, "bond_order": 0.89, "charge": -1.02, "hydrogen_bonds_accepted": 0, "angle_from_the_leaving_atom": 119}, {"atoms": "Si2–N4", "group": "NH(Si)", "length_ang": 1.714, "bond_order": 0.8, "charge": -1.18, "hydrogen_bonds_accepted": 0, "angle_from_the_leaving_atom": 111}, {"atoms": "Si2–O8", "group": "OH₂", "length_ang": 1.874, "bond_order": 0.43, "charge": -0.72, "hydrogen_bonds_accepted": 0, "angle_from_the_leaving_atom": 85}], "imaginary_modes_counted_as_real_per_cm": ["52i"]}, "intermediate 1", "saddle 2", "intermediate 2", "saddle 3", "intermediate 3", "saddle 4", "intermediate 4", "saddle 5", "the products' complex"], "barrier_at_25_C_kJ_per_mol": {"ωB97M-V": 31.0, "PBE0-D3(BJ)": 35.6, "r²SCAN-D4": 33.4, "LC-ωPBE-D3(BJ)": 37.8, "ωB97M-V in C-PCM": 31.8}}, "other_minima": [{"point": "intermediate 6", "what": "an adduct", "molecules": "Si₂H₁₃N₄O⁺ + HF + 3 H₂O", "free_energy_at_25_C_kJ_per_mol": {"ωB97M-V": -84.2, "PBE0-D3(BJ)": -84.8, "r²SCAN-D4": -84.2, "LC-ωPBE-D3(BJ)": -88.3, "ωB97M-V in C-PCM": -89.9}, "energy_without_thermal_terms_by_ωB97M-V_kJ_per_mol": -167.8, "note": "It's the same molecule as intermediate 2, but for its conformer and any protons away from the centre, with a like group named as the one that leaves. So no saddle need be crossed between them.", "centre": "Si2", "centre's_charge": 1.74, "centre's_neighbours": [{"atoms": "Si2–N6", "group": "NH₃, which leaves", "length_ang": 1.959, "bond_order": 0.46, "charge": -0.77, "hydrogen_bonds_accepted": 0}, {"atoms": "Si2–N1", "group": "NH₂", "length_ang": 1.742, "bond_order": 0.77, "charge": -1.0, "hydrogen_bonds_accepted": 1, "angle_from_the_leaving_atom": 90}, {"atoms": "Si2–N3", "group": "NH₃", "length_ang": 1.988, "bond_order": 0.44, "charge": -0.76, "hydrogen_bonds_accepted": 0, "angle_from_the_leaving_atom": 175}, {"atoms": "Si2–N4", "group": "NH(Si)", "length_ang": 1.725, "bond_order": 0.8, "charge": -1.18, "hydrogen_bonds_accepted": 0, "angle_from_the_leaving_atom": 94}, {"atoms": "Si2–O8", "group": "OH", "length_ang": 1.683, "bond_order": 0.66, "charge": -0.86, "hydrogen_bonds_accepted": 1, "angle_from_the_leaving_atom": 88}]}], "ways_into_side_wells": [{"from": "intermediate 3", "to": "an adduct", "point": "saddle 7", "what": "Between the two ends of its descents, Si2–O8 forms and H21 moves from O8 to F7.", "unstable_mode_per_cm": "99i", "that_mode_mostly_changes": ["Si2–O8"], "free_energy_at_25_C_kJ_per_mol": {"ωB97M-V": -60.8, "PBE0-D3(BJ)": -56.3, "r²SCAN-D4": -61.5, "LC-ωPBE-D3(BJ)": -65.8, "ωB97M-V in C-PCM": -60.2}, "energy_without_thermal_terms_by_ωB97M-V_kJ_per_mol": -149.2, "centre": "Si2", "centre's_charge": 1.76, "centre's_neighbours": [{"atoms": "Si2–N6", "group": "NH₃, which leaves", "length_ang": 1.926, "bond_order": 0.5, "charge": -0.78, "hydrogen_bonds_accepted": 0}, {"atoms": "Si2–N1", "group": "NH₃", "length_ang": 1.954, "bond_order": 0.46, "charge": -0.75, "hydrogen_bonds_accepted": 0, "angle_from_the_leaving_atom": 169}, {"atoms": "Si2–N3", "group": "NH₃", "length_ang": 1.897, "bond_order": 0.55, "charge": -0.76, "hydrogen_bonds_accepted": 0, "angle_from_the_leaving_atom": 87}, {"atoms": "Si2–N4", "group": "NH(Si)", "length_ang": 1.738, "bond_order": 0.76, "charge": -1.18, "hydrogen_bonds_accepted": 0, "angle_from_the_leaving_atom": 92}, {"atoms": "Si2–O8", "group": "OH₂", "length_ang": 2.794, "bond_order": 0.08, "charge": -0.81, "hydrogen_bonds_accepted": 0, "angle_from_the_leaving_atom": 86}, {"atoms": "Si2–O10", "group": "OH", "length_ang": 1.647, "bond_order": 0.76, "charge": -0.93, "hydrogen_bonds_accepted": 0, "angle_from_the_leaving_atom": 97}], "other_imaginary_modes_counted_as_real_per_cm": ["39i"]}, {"from": "an adduct", "to": "an adduct", "point": "saddle 8", "what": "Between the two ends of its descents, H27 moves from O9 to N4 and H28 moves from F7 to O9.", "unstable_mode_per_cm": "997i", "that_mode_mostly_changes": ["N4–H27", "O9–H27"], "free_energy_at_25_C_kJ_per_mol": {"ωB97M-V": -72.2, "PBE0-D3(BJ)": -78.0, "r²SCAN-D4": -84.9, "LC-ωPBE-D3(BJ)": -86.7, "ωB97M-V in C-PCM": -71.7}, "energy_without_thermal_terms_by_ωB97M-V_kJ_per_mol": -162.6, "centre": "Si2", "centre's_charge": 1.73, "centre's_neighbours": [{"atoms": "Si2–N6", "group": "NH₃, which leaves", "length_ang": 1.974, "bond_order": 0.45, "charge": -0.75, "hydrogen_bonds_accepted": 0}, {"atoms": "Si2–N1", "group": "NH₃", "length_ang": 1.948, "bond_order": 0.48, "charge": -0.77, "hydrogen_bonds_accepted": 0, "angle_from_the_leaving_atom": 173}, {"atoms": "Si2–N3", "group": "NH₃", "length_ang": 1.989, "bond_order": 0.45, "charge": -0.76, "hydrogen_bonds_accepted": 0, "angle_from_the_leaving_atom": 88}, {"atoms": "Si2–N4", "group": "NH(Si)", "length_ang": 1.887, "bond_order": 0.56, "charge": -1.06, "hydrogen_bonds_accepted": 1, "angle_from_the_leaving_atom": 89}, {"atoms": "Si2–O8", "group": "OH", "length_ang": 1.734, "bond_order": 0.62, "charge": -0.95, "hydrogen_bonds_accepted": 0, "angle_from_the_leaving_atom": 87}, {"atoms": "Si2–O10", "group": "OH", "length_ang": 1.736, "bond_order": 0.61, "charge": -0.89, "hydrogen_bonds_accepted": 1, "angle_from_the_leaving_atom": 93}], "other_changing_bonds": [{"atoms": "N4–H27", "length_ang": 1.341, "bond_order": 0.39}, {"atoms": "F7–H28", "length_ang": 1.327, "bond_order": 0.26}, {"atoms": "O9–H27", "length_ang": 1.188, "bond_order": 0.46}, {"atoms": "O9–H28", "length_ang": 1.074, "bond_order": 0.58}]}, {"from": "intermediate 2", "to": "an adduct", "point": "saddle 9", "what": "Between the two ends of its descents, H21 moves from O11 to N4 and H31 moves from F7 to O11.", "unstable_mode_per_cm": "1019i", "that_mode_mostly_changes": ["N4–H21", "O11–H21"], "free_energy_at_25_C_kJ_per_mol": {"ωB97M-V": -59.6, "PBE0-D3(BJ)": -66.2, "r²SCAN-D4": -70.6, "LC-ωPBE-D3(BJ)": -71.1, "ωB97M-V in C-PCM": -60.7}, "energy_without_thermal_terms_by_ωB97M-V_kJ_per_mol": -135.6, "centre": "Si2", "centre's_charge": 1.74, "centre's_neighbours": [{"atoms": "Si2–N6", "group": "NH₂, which leaves", "length_ang": 1.7, "bond_order": 0.88, "charge": -1.03, "hydrogen_bonds_accepted": 0}, {"atoms": "Si2–N1", "group": "NH₃", "length_ang": 1.988, "bond_order": 0.44, "charge": -0.76, "hydrogen_bonds_accepted": 0, "angle_from_the_leaving_atom": 89}, {"atoms": "Si2–N3", "group": "NH₃", "length_ang": 1.938, "bond_order": 0.47, "charge": -0.77, "hydrogen_bonds_accepted": 0, "angle_from_the_leaving_atom": 90}, {"atoms": "Si2–N4", "group": "NH(Si)", "length_ang": 1.803, "bond_order": 0.62, "charge": -1.08, "hydrogen_bonds_accepted": 1, "angle_from_the_leaving_atom": 120}, {"atoms": "Si2–O8", "group": "OH", "length_ang": 1.663, "bond_order": 0.73, "charge": -0.9, "hydrogen_bonds_accepted": 0, "angle_from_the_leaving_atom": 127}], "other_changing_bonds": [{"atoms": "N4–H21", "length_ang": 1.312, "bond_order": 0.41}, {"atoms": "F7–H31", "length_ang": 1.301, "bond_order": 0.28}, {"atoms": "O11–H21", "length_ang": 1.205, "bond_order": 0.43}, {"atoms": "O11–H31", "length_ang": 1.089, "bond_order": 0.56}]}, {"from": "intermediate 3", "to": "intermediate 6", "point": "saddle 10", "what": "Between the two ends of its descents, H13 moves from N1 to O9 and H21 moves from O9 to F7.", "unstable_mode_per_cm": "988i", "that_mode_mostly_changes": ["N1–H13", "O9–H13"], "free_energy_at_25_C_kJ_per_mol": {"ωB97M-V": -74.1, "PBE0-D3(BJ)": -80.4, "r²SCAN-D4": -82.1, "LC-ωPBE-D3(BJ)": -85.8, "ωB97M-V in C-PCM": -73.8}, "energy_without_thermal_terms_by_ωB97M-V_kJ_per_mol": -137.6, "centre": "Si2", "centre's_charge": 1.75, "centre's_neighbours": [{"atoms": "Si2–N6", "group": "NH₃, which leaves", "length_ang": 1.963, "bond_order": 0.47, "charge": -0.78, "hydrogen_bonds_accepted": 0}, {"atoms": "Si2–N1", "group": "NH₂", "length_ang": 1.793, "bond_order": 0.65, "charge": -0.92, "hydrogen_bonds_accepted": 1, "angle_from_the_leaving_atom": 88}, {"atoms": "Si2–N3", "group": "NH₃", "length_ang": 1.947, "bond_order": 0.46, "charge": -0.77, "hydrogen_bonds_accepted": 0, "angle_from_the_leaving_atom": 176}, {"atoms": "Si2–N4", "group": "NH(Si)", "length_ang": 1.726, "bond_order": 0.8, "charge": -1.18, "hydrogen_bonds_accepted": 0, "angle_from_the_leaving_atom": 91}, {"atoms": "Si2–O8", "group": "OH", "length_ang": 1.667, "bond_order": 0.74, "charge": -0.9, "hydrogen_bonds_accepted": 0, "angle_from_the_leaving_atom": 92}], "other_changing_bonds": [{"atoms": "N1–H13", "length_ang": 1.349, "bond_order": 0.38}, {"atoms": "F7–H21", "length_ang": 1.225, "bond_order": 0.34}, {"atoms": "O9–H13", "length_ang": 1.175, "bond_order": 0.47}, {"atoms": "O9–H21", "length_ang": 1.136, "bond_order": 0.5}]}], "net_reaction": {"about": "That bond's reaction with the neutral reagent, between separate molecules in the continuum with no explicit water, each at 1 mol/L but for water, which is pure. Against eight measured equilibria, ωB97M-V's net reactions are 28 kJ/mol (109%) too favourable for the four in which HF replaces a borate's OH, and 6 (47%) off on average for the rest. Against the NBS tables (Wagman et al., J. Phys. Chem. Ref. Data 11, Suppl. 2, 1982), ωB97M-V in SMD hydrates a lone HF 14 kJ/mol (43%) too weakly, and a water 4 kJ/mol (16%) too strongly, which by itself makes the side with HF too high.", "smiles": "F + N[Si](N)(N)N[SiH3] >> N + N[Si](N)(F)N[SiH3]", "free_energy_at_25_C_kJ_per_mol": {"ωB97M-V": -93.9, "PBE0-D3(BJ)": -90.0, "r²SCAN-D4": -98.1, "LC-ωPBE-D3(BJ)": -90.7, "CCSD(T)": -92.8, "ωB97M-V in C-PCM": -95.0}, "energy_without_thermal_terms_by_ωB97M-V_kJ_per_mol": -90.2}, "other_saddles_or_held_points": {"about": "These are the structures' own B3LYP-D4 energies, with no thermal terms, above the reactants' complex. None is on the paths above.", "list": [{"between": ["intermediate 4", "an adduct"], "is_a_saddle": true, "energy_kJ_per_mol": -59.5, "changing_bonds_ang": ["N–H 1.19", "O–H 1.34"]}, {"between": ["an adduct", "an adduct"], "is_a_saddle": true, "energy_kJ_per_mol": -57.2, "changing_bonds_ang": ["N–H 1.28", "O–H 1.24"]}, {"between": ["the products' complex", "an adduct"], "is_a_saddle": true, "energy_kJ_per_mol": -14.3, "changing_bonds_ang": ["Si–N 3.03"]}, {"between": ["intermediate 6", "intermediate 5"], "is_a_saddle": true, "energy_kJ_per_mol": -3.8, "changing_bonds_ang": ["F–H 1.39", "O–H 1.25", "O–H 1.05", "O–H 1.18"]}, {"between": ["an adduct", "an adduct"], "is_a_saddle": true, "energy_kJ_per_mol": -3.2, "changing_bonds_ang": ["Si–F 2.48"]}, {"between": ["an adduct", "an adduct"], "is_a_saddle": true, "energy_kJ_per_mol": -0.1, "changing_bonds_ang": ["Si–F 2.48"]}, {"between": ["the reactants' complex", "an adduct"], "is_a_saddle": true, "energy_kJ_per_mol": 18.3, "changing_bonds_ang": ["Si–F 2.44"]}]}, "starts_in_the_search": 8357, "series": ["Si–NH₂, with NH₂ or NHSiH₃ on the centre, in which what changes is the number of NHSiH₃ groups on the centre", "Si(NHSiH₃)(NH₂)₂–NH₂ with each etchant"], "structures_ang": {"the separate cluster": ["N -0.501 1.489 0.628", "Si 0.413 0.029 0.599", "N 2.025 0.571 0.354", "N 0.536 -1.035 1.945", "N -0.399 -0.903 -0.616", "Si -1.293 -0.331 -1.976", "H -0.137 2.301 1.121", "H -1.515 1.454 0.710", "H 2.795 -0.093 0.399", "H 2.219 1.297 -0.332", "H -0.263 -1.604 2.216", "H 1.068 -0.753 2.766", "H -0.229 -1.908 -0.598", "H -1.598 -1.494 -2.849", "H -0.539 0.672 -2.774", "H -2.581 0.309 -1.592"], "the reactants' complex": ["N 1.774 0.008 1.927", "Si 0.917 0.816 0.535", "N 1.694 2.283 0.339", "N 0.867 -0.136 -0.839", "Si 1.944 -0.175 -2.211", "N -0.762 0.883 1.187", "F -1.762 -1.512 1.555", "O 0.481 -2.338 2.523", "O -2.183 2.080 -0.877", "O -1.434 -1.968 -0.958", "O -2.353 -0.009 -2.622", "H 2.752 -0.212 1.690", "H -2.282 1.352 -1.543", "H 2.129 2.788 1.109", "H 1.514 2.888 -0.460", "H 0.088 -0.815 -0.904", "H 1.840 -1.520 -2.822", "H 1.585 0.846 -3.227", "H 3.331 0.082 -1.758", "H -1.386 1.364 0.482", "H -2.038 -0.768 -2.072", "H -0.835 1.415 2.063", "H -0.440 -2.102 2.210", "H 1.810 0.586 2.779", "H 1.313 -0.915 2.205", "H -3.084 2.389 -0.697", "H 0.399 -2.512 3.473", "H -1.622 -1.886 0.021", "H -1.197 -0.084 1.368", "H -1.692 0.084 -3.325", "H -1.368 -2.913 -1.152"], "saddle 1": ["N 0.092 2.006 -0.535", "Si -0.702 0.432 -0.009", "N 0.749 -0.610 -0.312", "N -1.876 0.058 -1.163", "Si -2.217 -1.389 -2.071", "N -1.112 0.842 1.562", "F 2.315 -0.307 1.736", "O -1.246 -1.988 0.970", "O 1.428 0.754 -2.776", "O 0.703 -2.018 2.900", "O 2.127 2.266 1.395", "H -0.560 2.800 -0.563", "H 0.511 1.907 -1.478", "H 0.517 -1.607 -0.368", "H 1.209 -0.344 -1.203", "H -2.592 0.784 -1.263", "H -2.706 -0.992 -3.413", "H -0.963 -2.165 -2.198", "H -3.254 -2.235 -1.430", "H -1.572 0.199 2.200", "H -0.700 1.642 2.037", "H 1.462 -0.506 0.489", "H -0.636 -2.069 1.747", "H 0.873 2.259 0.124", "H 1.340 -1.344 2.536", "H 0.957 0.475 -3.577", "H 2.316 1.001 -3.077", "H 0.420 -1.665 3.757", "H -2.141 -2.086 1.327", "H 2.284 1.298 1.584", "H 2.974 2.605 1.071"], "intermediate 1": ["N -0.610 -1.967 1.333", "Si -0.319 -0.554 0.031", "N -0.589 0.682 1.399", "N -1.776 -0.850 -0.825", "Si -2.762 0.214 -1.779", "N 1.241 -1.157 -0.259", "F 1.805 1.207 2.376", "O 0.053 0.942 -1.037", "O 1.976 2.285 0.041", "O 1.485 -1.258 3.262", "O 0.707 0.385 -3.494", "H 0.096 -1.890 2.094", "H -0.506 -2.902 0.923", "H 0.335 0.936 1.867", "H -0.991 1.559 1.049", "H -2.221 -1.749 -0.642", "H -2.164 0.533 -3.101", "H -4.052 -0.483 -2.001", "H -3.016 1.499 -1.080", "H 1.618 -2.002 0.158", "H 1.899 -0.717 -0.895", "H -1.219 0.358 2.141", "H 0.796 1.546 -0.665", "H -1.536 -1.950 1.772", "H 2.297 -1.772 3.143", "H 1.819 3.238 0.121", "H 2.005 1.932 0.981", "H 1.710 -0.341 2.953", "H 0.309 0.742 -1.999", "H 0.055 0.751 -4.113", "H 1.554 0.783 -3.755"], "saddle 2": ["N -0.102 1.943 -1.430", "Si -0.483 0.440 -0.214", "N 1.104 -0.334 -0.879", "N -1.855 -0.069 -1.116", "Si -3.175 -1.074 -0.611", "N -0.440 1.540 1.085", "F 2.859 0.301 1.113", "O -0.569 -0.932 0.958", "O 2.588 2.584 -0.259", "O 1.256 -0.858 2.548", "O 0.112 -3.154 -0.424", "H -0.806 2.685 -1.356", "H -0.053 1.691 -2.423", "H 1.000 -1.356 -0.954", "H 1.421 -0.003 -1.796", "H -2.035 0.420 -1.993", "H -4.231 -0.956 -1.648", "H -2.793 -2.504 -0.490", "H -3.738 -0.652 0.697", "H -0.583 1.256 2.048", "H -0.331 2.544 0.994", "H 1.887 -0.160 -0.201", "H -0.471 -1.829 0.550", "H 0.812 2.362 -1.174", "H 1.990 -0.336 2.011", "H 2.725 1.803 0.333", "H 2.546 3.346 0.338", "H 1.035 -0.330 3.332", "H 0.307 -0.901 1.816", "H 0.602 -3.839 0.057", "H -0.579 -3.630 -0.913"], "intermediate 2": ["N -2.542 -0.253 0.837", "Si -0.698 0.461 1.110", "N 1.086 1.155 1.486", "N -0.473 0.596 -0.632", "Si -1.322 1.688 -1.691", "N -0.313 -0.979 1.944", "F 1.411 -2.988 -0.596", "O -1.304 1.834 1.848", "O 2.359 0.931 -1.712", "O 2.914 -0.869 0.306", "O -0.613 -2.038 -1.511", "H -3.170 0.385 0.337", "H -2.531 -1.122 0.292", "H 1.241 2.067 1.048", "H 1.236 1.287 2.491", "H 0.522 0.624 -0.903", "H -0.903 3.104 -1.521", "H -1.064 1.293 -3.097", "H -2.776 1.600 -1.413", "H -0.934 -1.777 2.030", "H -0.626 -1.070 -1.247", "H 1.832 0.523 1.149", "H -2.258 1.926 1.974", "H -3.008 -0.472 1.725", "H 2.436 -1.683 0.042", "H 2.434 0.495 -2.573", "H 2.681 0.266 -1.061", "H 3.814 -1.150 0.530", "H 0.617 -1.192 2.292", "H -0.603 -2.049 -2.481", "H 0.556 -2.592 -0.999"], "saddle 3": ["N -0.210 2.149 -0.236", "Si 0.359 0.258 0.072", "N 0.812 -1.632 0.318", "N 1.061 0.667 1.602", "Si 1.589 2.171 2.318", "N -1.358 -0.191 -0.103", "F 0.277 -0.927 -3.381", "O 1.259 0.353 -1.306", "O -1.928 -0.394 -2.583", "O -1.272 0.001 3.445", "O 0.179 -3.212 -2.046", "H -0.741 2.194 -1.112", "H 0.581 2.785 -0.381", "H 1.826 -1.750 0.414", "H 0.543 -2.223 -0.496", "H 1.548 -0.115 2.046", "H 2.263 1.833 3.591", "H 0.426 3.055 2.576", "H 2.528 2.912 1.436", "H -2.027 0.496 0.255", "H -0.549 0.230 2.829", "H 0.391 -2.062 1.149", "H 0.982 -0.164 -2.108", "H -0.812 2.572 0.481", "H -2.053 0.430 3.065", "H -1.720 -0.318 -1.483", "H -0.983 -0.645 -3.020", "H 0.905 -3.809 -2.281", "H -1.621 -1.088 0.311", "H -2.532 -1.143 -2.724", "H 0.275 -2.433 -2.648"], "intermediate 3": ["N -0.600 1.953 0.442", "Si -0.334 0.036 0.624", "N 0.117 -1.872 0.619", "N -0.935 -0.036 2.225", "Si -1.636 1.132 3.311", "N 1.491 0.360 0.446", "F 2.031 0.286 -2.109", "O -1.207 -0.109 -0.754", "O 0.529 2.433 -2.178", "O -1.331 -2.325 -2.294", "O 1.364 -2.203 -2.039", "H -0.156 2.555 1.145", "H -1.595 2.204 0.418", "H -0.727 -2.455 0.641", "H 0.689 -2.170 1.418", "H -0.919 -0.965 2.647", "H -2.876 1.727 2.751", "H -1.946 0.423 4.572", "H -0.694 2.249 3.578", "H 1.791 1.274 0.804", "H 1.678 -1.260 -2.155", "H 0.634 -2.144 -0.239", "H -1.292 -0.954 -1.269", "H -0.220 2.249 -0.484", "H -1.668 -2.084 -3.171", "H 1.776 0.335 -0.590", "H 1.107 3.205 -2.268", "H 1.133 1.645 -2.242", "H 2.081 -0.328 0.927", "H -0.349 -2.385 -2.394", "H 2.067 -2.774 -2.383"], "saddle 4": ["N -0.897 -0.104 1.785", "Si -0.593 0.682 0.040", "N 1.104 -0.152 0.031", "N -0.327 2.272 0.637", "Si 0.226 3.752 -0.073", "N -0.225 1.078 -1.831", "F -0.901 -1.793 -0.534", "O -0.553 -1.535 -3.079", "O 0.048 -3.548 1.117", "O 1.665 -1.731 2.344", "O -2.199 0.439 -0.355", "H -1.107 -1.103 1.683", "H -0.123 -0.031 2.455", "H 1.172 -0.866 -0.703", "H 1.845 0.537 -0.144", "H -0.567 2.394 1.622", "H 0.525 4.698 1.027", "H -0.780 4.367 -0.981", "H 1.449 3.513 -0.882", "H 0.694 1.474 -2.059", "H -0.310 0.209 -2.401", "H -1.719 0.320 2.226", "H 1.365 -0.648 0.912", "H -0.678 -1.788 -2.123", "H 0.280 -1.951 -3.348", "H -0.321 -2.929 0.426", "H 1.155 -2.490 1.959", "H -0.932 1.718 -2.207", "H 2.587 -2.026 2.369", "H -2.370 -0.501 -0.536", "H 0.487 -4.256 0.623"], "intermediate 4": ["N 1.171 -0.674 -0.698", "Si -0.750 -0.374 -0.415", "N -0.927 -2.344 -0.475", "N -2.509 -0.164 -0.261", "Si -3.654 -0.016 -1.529", "N -0.428 1.555 -0.493", "F -0.861 -0.362 -2.123", "O -0.381 -0.421 1.276", "O 3.629 1.385 1.918", "O 2.501 1.942 -0.488", "O 1.865 -0.505 2.768", "H 1.733 0.195 -0.698", "H 1.348 -1.131 -1.596", "H -0.073 -2.893 -0.333", "H -1.584 -2.641 0.251", "H -2.908 -0.163 0.676", "H -3.716 -1.201 -2.431", "H -5.002 0.148 -0.918", "H -3.416 1.163 -2.409", "H -0.867 1.960 -1.325", "H -0.868 2.005 0.314", "H -1.325 -2.649 -1.369", "H 1.046 -0.496 2.205", "H 1.582 -1.269 0.027", "H 2.975 1.805 0.373", "H 3.000 0.697 2.259", "H 3.586 2.109 2.561", "H 3.186 2.139 -1.143", "H 0.558 1.856 -0.500", "H 2.210 -1.408 2.702", "H -1.121 -0.248 1.874"], "saddle 5": ["N 1.890 0.206 -0.624", "Si 0.168 1.004 -0.342", "N -1.320 1.665 0.678", "N -0.207 1.568 -1.923", "Si -0.948 0.684 -3.208", "N 0.577 0.277 2.601", "F 1.011 2.267 0.339", "O -0.433 -0.563 -0.266", "O 3.142 -1.629 1.337", "O -3.159 -0.585 -0.009", "O 0.661 -2.747 0.980", "H 1.835 -0.527 -1.339", "H 2.567 0.898 -0.958", "H -2.211 1.204 0.453", "H -1.450 2.676 0.577", "H 0.032 2.537 -2.133", "H -0.162 -0.520 -3.587", "H -2.315 0.211 -2.859", "H -1.042 1.583 -4.384", "H 1.505 -0.109 2.422", "H 0.688 0.939 3.373", "H -1.112 1.471 1.665", "H -1.403 -0.671 -0.133", "H 2.314 -0.246 0.206", "H 0.014 -0.497 2.961", "H 3.350 -1.566 2.281", "H 2.290 -2.130 1.290", "H -3.600 -1.181 0.617", "H 0.255 -1.987 0.495", "H 0.649 -3.485 0.353", "H -3.587 -0.749 -0.864"], "the products' complex": ["N 1.188 0.534 0.879", "Si 0.062 0.987 -0.382", "N 0.064 -0.870 -1.023", "N -1.645 0.897 -0.088", "Si -2.646 2.146 0.557", "N -0.571 -0.641 2.795", "F 0.074 2.633 0.141", "O 0.634 1.415 -1.918", "O 2.870 -1.866 -1.365", "O -1.555 -2.540 0.916", "O 2.969 0.386 -2.932", "H 1.690 1.299 1.326", "H 0.133 -0.150 2.166", "H -0.416 -0.951 -1.924", "H 1.014 -1.252 -1.160", "H -2.132 0.027 -0.294", "H -4.022 1.587 0.657", "H -2.239 2.581 1.919", "H -2.716 3.361 -0.296", "H -1.030 -1.388 2.232", "H -1.275 0.028 3.123", "H -0.423 -1.508 -0.374", "H 2.107 0.764 -2.628", "H 1.836 -0.234 0.709", "H -2.504 -2.526 0.712", "H 3.383 -1.683 -0.564", "H 3.013 -1.077 -1.943", "H -1.345 -3.477 1.057", "H -0.099 -1.055 3.606", "H 2.847 0.201 -3.876", "H 0.735 2.372 -2.030"], "saddle 6": ["N 0.549 1.091 -2.165", "Si -0.169 -0.334 -1.258", "N 1.185 -1.301 -1.098", "N -1.522 -0.898 -2.081", "Si -3.167 -1.226 -1.596", "N -0.725 0.590 0.205", "F 1.410 0.972 1.670", "O -1.032 -2.115 0.771", "O 2.548 1.998 -0.463", "O 1.125 -1.571 2.386", "O 0.747 2.550 3.687", "H -0.135 1.835 -2.361", "H 0.942 0.813 -3.074", "H 2.129 -0.920 -1.108", "H 1.141 -2.219 -0.665", "H -1.301 -1.240 -3.023", "H -4.066 -0.860 -2.716", "H -3.379 -2.657 -1.269", "H -3.467 -0.397 -0.407", "H -1.375 0.036 0.776", "H -1.197 1.478 -0.015", "H 0.110 0.814 0.838", "H -0.276 -2.046 1.405", "H 1.337 1.531 -1.608", "H 1.281 -0.615 2.175", "H 2.612 2.960 -0.374", "H 2.200 1.673 0.409", "H 0.963 -1.598 3.340", "H -1.060 -3.043 0.496", "H 1.030 1.963 2.942", "H 1.559 2.735 4.180"], "intermediate 5": ["N 0.331 1.891 -1.444", "Si -0.110 0.229 -0.538", "N 1.453 -0.350 -0.865", "N -1.565 -0.018 -1.411", "Si -3.011 -0.878 -0.981", "N -0.413 1.223 1.010", "F 1.870 1.204 2.328", "O -0.450 -1.266 0.539", "O 2.572 2.688 0.262", "O 1.156 -1.261 2.558", "O -0.185 -3.594 -0.589", "H -0.435 2.572 -1.469", "H 0.610 1.739 -2.420", "H 1.795 -1.246 -0.533", "H 2.146 0.145 -1.418", "H -1.669 0.538 -2.260", "H -4.049 -0.487 -1.966", "H -2.845 -2.353 -1.030", "H -3.475 -0.523 0.384", "H -1.131 0.797 1.606", "H -0.723 2.186 0.839", "H 0.474 1.284 1.598", "H -0.359 -2.167 0.080", "H 1.136 2.345 -0.966", "H 1.512 -0.322 2.564", "H 2.640 3.606 0.560", "H 2.388 2.159 1.084", "H 0.728 -1.387 3.419", "H 0.136 -1.321 1.382", "H 0.481 -3.576 -1.295", "H -1.009 -3.859 -1.029"], "intermediate 6": ["N 1.034 -1.348 0.073", "Si -0.508 -0.539 0.054", "N -0.854 -1.334 -1.735", "N -1.986 -1.193 0.659", "Si -2.721 -1.266 2.229", "N -0.062 0.337 1.748", "F -1.053 3.206 0.284", "O -0.572 0.988 -0.649", "O 2.817 0.460 -1.139", "O 0.891 1.413 -2.821", "O 2.324 1.918 1.188", "H 1.136 -2.205 -0.471", "H 1.499 -1.484 0.970", "H -1.725 -0.983 -2.146", "H -0.113 -1.107 -2.408", "H -2.544 -1.698 -0.029", "H -3.956 -2.073 2.106", "H -1.818 -1.891 3.232", "H -3.063 0.086 2.745", "H -0.777 0.996 2.074", "H 0.135 -0.295 2.531", "H -0.929 -2.357 -1.720", "H -0.862 2.301 -0.079", "H 2.258 -0.269 -0.748", "H 0.745 0.838 -3.588", "H 2.602 1.504 0.339", "H 3.679 0.065 -1.339", "H 1.711 1.073 -2.388", "H 0.797 0.909 1.609", "H 2.037 2.812 0.948", "H -0.121 1.135 -1.530"], "saddle 7": ["N -1.899 0.488 -1.406", "Si -0.332 0.360 -0.246", "N -1.601 0.213 1.157", "N 0.535 -0.545 -1.449", "Si 1.168 0.046 -2.945", "N 1.016 -0.009 1.078", "F 0.690 -2.563 1.950", "O -1.159 -2.275 0.174", "O -0.828 -1.207 3.537", "O -0.073 1.982 -0.368", "O 2.501 2.708 0.065", "H -2.370 -0.417 -1.518", "H -2.609 1.162 -1.096", "H -2.446 -0.301 0.888", "H -1.283 -0.256 2.037", "H 0.996 -1.394 -1.120", "H 2.371 0.911 -2.791", "H 0.125 0.862 -3.620", "H 1.537 -1.107 -3.802", "H 1.946 0.179 0.691", "H -0.453 -2.529 0.835", "H -1.904 1.157 1.429", "H -0.921 -2.737 -0.642", "H -1.626 0.783 -2.350", "H 0.840 2.314 -0.181", "H 1.012 -1.009 1.404", "H -0.246 -1.838 3.024", "H 2.677 3.639 0.277", "H 0.935 0.572 1.920", "H -1.587 -1.734 3.829", "H 2.988 2.548 -0.760"], "saddle 8": ["N 0.018 1.531 0.902", "Si 0.938 -0.095 0.350", "N 0.359 -0.843 2.100", "N -0.594 -0.787 -0.506", "Si -1.729 -2.011 0.077", "N 1.857 -1.809 0.014", "F -2.729 1.970 0.708", "O 2.367 0.415 1.190", "O -2.142 1.002 -1.400", "O 1.404 0.562 -1.187", "O -0.114 2.389 -2.513", "H 0.282 2.286 0.262", "H 0.339 1.834 1.827", "H 0.440 -1.859 2.215", "H 0.973 -0.442 2.816", "H -0.246 -1.105 -1.420", "H -2.629 -2.375 -1.038", "H -2.499 -1.429 1.199", "H -1.013 -3.221 0.558", "H 2.175 -1.836 -0.960", "H -0.003 2.289 -3.471", "H -0.597 -0.598 2.384", "H 2.738 1.265 0.915", "H -1.024 1.554 0.932", "H 2.325 0.854 -1.238", "H 2.699 -1.889 0.593", "H -1.401 0.175 -0.977", "H -2.473 1.493 -0.504", "H 1.316 -2.668 0.161", "H -1.537 1.622 -1.886", "H 0.499 1.726 -2.103"], "saddle 9": ["N -2.510 -0.333 0.836", "Si -0.691 0.416 1.123", "N 1.075 1.141 1.456", "N -0.433 0.444 -0.661", "Si -1.262 1.627 -1.703", "N -0.300 -0.978 2.014", "F 1.457 -2.852 -0.665", "O -1.320 1.838 1.713", "O 2.308 0.959 -1.660", "O 2.853 -0.890 0.270", "O -0.614 -1.941 -1.430", "H -3.145 0.273 0.306", "H -2.484 -1.227 0.332", "H 1.231 2.036 0.981", "H 1.222 1.318 2.455", "H 0.571 0.567 -0.895", "H -0.753 2.989 -1.427", "H -0.986 1.251 -3.107", "H -2.713 1.559 -1.426", "H -0.925 -1.765 2.161", "H -0.580 -0.783 -1.102", "H 1.823 0.495 1.146", "H -2.276 1.947 1.806", "H -2.981 -0.520 1.728", "H 2.347 -1.689 -0.061", "H 2.380 0.567 -2.543", "H 2.664 0.275 -1.044", "H 3.737 -1.205 0.505", "H 0.623 -1.157 2.400", "H -0.648 -1.986 -2.399", "H 0.329 -2.379 -1.108"], "saddle 10": ["N 0.431 1.230 -0.130", "Si -0.604 0.090 0.790", "N -2.145 0.643 -0.264", "N -0.707 -1.546 0.248", "Si -1.488 -2.425 -1.028", "N 0.969 -0.341 1.883", "F 2.962 -1.415 0.203", "O -1.438 0.661 2.115", "O 2.078 -0.075 -1.524", "O 2.052 2.382 2.183", "O -1.320 0.623 -3.039", "H -0.056 1.889 -0.741", "H 1.281 0.544 -0.921", "H -2.988 0.098 -0.059", "H -1.984 0.605 -1.289", "H -0.034 -2.158 0.712", "H -0.737 -2.377 -2.310", "H -2.848 -1.892 -1.276", "H -1.582 -3.845 -0.607", "H 1.382 0.508 2.297", "H 2.532 -0.756 -0.737", "H -2.384 1.616 -0.046", "H 0.752 -0.978 2.657", "H 1.046 1.790 0.476", "H 3.012 2.518 2.213", "H 1.601 -0.631 -2.160", "H 1.728 -0.791 1.330", "H 1.684 3.087 2.738", "H -1.033 0.591 2.991", "H -1.772 0.018 -3.648", "H -0.393 0.337 -3.059"]}, "run_times": ["search by a learned potential (OrbMol-v2) plus a model of solvation (31 atoms): 977 s on 32 vCPUs (AMD EPYC).", "convergence of saddles, with the descents to their ends, by B3LYP-D4 in C-PCM water, in PySCF, 17 runs (31 atoms): 303 to 984 s each on 8 vCPUs (AMD EPYC, Intel Xeon).", "relaxation of the lowest candidates by B3LYP-D4 in C-PCM water, in PySCF, 10 runs (31 atoms): 44 to 492 s each on 8 vCPUs (AMD EPYC).", "vibrations by B3LYP-D4 in C-PCM water, in PySCF, 18 runs (31 atoms): 536 to 987 s each on 32 vCPUs (AMD EPYC, Intel Xeon).", "def2-TZVPD single points in PySCF, in four functionals in SMD water, and in ωB97M-V also in C-PCM and a vacuum, 28 runs (2 to 31 atoms): 11 to 1,520 s each on 4 vCPUs (AMD EPYC, Intel Xeon).", "search by a learned potential (OrbMol-v2) plus a model of solvation, 4 runs (14 to 16 atoms): 185 to 392 s each on 16 vCPUs (AMD EPYC, Intel Xeon).", "relaxation of the lowest candidates by B3LYP-D4 in C-PCM water, in PySCF, 9 runs (2 to 16 atoms): 12 to 183 s each on 4 vCPUs (AMD EPYC, Intel Xeon).", "vibrations by B3LYP-D4 in C-PCM water, in PySCF, 2 runs (14 to 16 atoms): 147 to 174 s each on 16 vCPUs (AMD EPYC, Intel Xeon).", "vibrations by B3LYP-D4 in C-PCM water, in PySCF, 3 runs (2 to 15 atoms): 7 to 311 s each on 4 vCPUs (AMD EPYC).", "search by a learned potential (OrbMol-v2) plus a model of solvation, 2 runs (2 to 4 atoms): 11 to 14 s each on 4 vCPUs (AMD EPYC)."]}